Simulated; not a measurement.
{"subject": "A step of wet etching: the Ga–O bond of GaCl₂(H₂O)–OGa(OH)₂(H₂O), attacked in water by HF₂⁻, with 3 further water molecules", "context": "The cluster is a free molecule that stands for one site of Ga₂O₃, with no lattice to hold it. A metal starts with at most four neighbours here, fewer than it has in many solids, and so may react far more easily than its film. Its levels include its uptake of water, which is taken to be fast, so they aren't like for like with a nonmetal's. It can take up only the case's own few waters, which it shares with any second metal, so it may still have too few. The etchant is met in buffered and dilute HF. Clusters and etchants are crossed systematically, so this needn't be a workable etch, and one step's rate isn't a film's etch rate.", "cluster_smiles": "[OH][Ga]([OH])(<-[OH2])[O:2][Ga:1](<-[OH2])([Cl])[Cl]", "etchant_smiles": "[F-:3].F", "numbered_atoms": "1 is the centre, 2 leaves it, and 3 or an atom like it attacks. Protons on N, O, S and halogens are free to move, so the names are of the starting forms.", "total_charge": -1, "method": {"search": "A learned potential (OrbMol-v2), with a correction for the solvent that we fitted to DFT, searched at random for the complexes, intermediates and saddles, with protons passing directly or by way of the other molecules. It kept only paths on which the named etchant breaks the named bond, though a water may bind the centre too, and which leave the cluster's other bonds whole. So an attack by another of the molecules, on another bond or on a capping group may be faster. It also left out structures with a further bridge to a metal, which can be much lower. Most of that search ran on a quicker network that we taught to copy the potential, which then refined the lowest. A second search tried more of the waters on each metal, and other ways of sharing them and their protons, at the minima and saddles of the likelier paths, and a third did so again at those that then seemed to decide the barrier. DFT converged those that seemed clearly lower, and ωB97M-V chose among them. B3LYP-D4 binds each of a metal's ligands about 10 kJ/mol more weakly than ωB97M-V. That, and its liking for H₃O⁺, were then allowed for in choosing those forms, the paths and the side wells. All structures are closed shells, so no path by way of radicals, or of the solid's own electrons and holes, was searched.", "structures_and_vibrations": "B3LYP-D4 in PySCF, in a C-PCM continuum of water with SMD's radii (but at least 2 Å for metals), then converged the lowest candidates, followed each saddle downhill to both its ends by relaxations in short steps, and gave the vibrations, by differences of its forces. Its basis is def2-SVP on H to F, and def2-TZVP on heavier atoms without the main groups' f functions, with diffuse functions on N, chalcogens and halogens. Every structure, vibration and energy here is from DFT or beyond. ", "energies": "Final energies are single points by PySCF, in the def2-TZVPD basis with density fitting, in SMD's continuum of water at 25 °C, with SMD18's radii for Br and I and at least 2 Å for each metal. Elements past Kr have def2's scalar-relativistic core potentials, and there is no other relativity, no spin–orbit coupling and no counterpoise correction. The second continuum is C-PCM, with 1.2 times the van der Waals radii (1.32 Å for H, and at least 2.4 Å for metals) and no surface tensions. The values in a vacuum are on the same structures. There most ions with two or more negative charges don't bind their last electrons, which only the basis holds in. CCSD(T) is a composite estimate of its basis limit in a vacuum, with ωB97M-V's solvation energy added: Hartree–Fock in quadruple zeta, MP2's correlation extrapolated from triple and quadruple zeta (both by PySCF), and Psi4's DLPNO-CCSD(T) less its local MP2 in triple zeta, with its normal cut-offs, but for a tight one on pairs and looser ones on triples. The bases are jun-cc-pV(n+d)Z for H, B to F and Al to Cl, cc-pwCVnZ for the d block, and aug-cc-pwCVnZ less its highest diffuse shell for the heavier p block, with core potentials from Cu on. The d block's outer cores and the heavier p block's d shells are correlated, and other cores are frozen. On 14 small reactions of ours, the local approximation was 0.014 eV (0.6% of their mean size) from canonical CCSD(T) on average, and at most 0.04 eV (3%), and bound every complex a little too weakly.", "charges_and_bond_orders": "Charges, Wiberg's bond orders (both in intrinsic atomic orbitals) and frontier levels are ωB97M-V's in SMD. Atoms are numbered by their lines in that point's own structure, and angles are in degrees.", "free_energies": "A free energy adds to each method's energy the zero-point and thermal terms of a rigid rotor and harmonic oscillator, with Grimme's free-rotor entropy for soft modes, at 1 mol/L. Each state is the lowest arrangement that was found for it, with no symmetry number or entropy of conformers, so values are for one bond. Changes of conformer and of hydrogen bonds, the moves of protons away from an intermediate's centre or within the reactants' and products' complexes, and a metal's uptake of water are all taken to be fast.", "barriers_and_rates": "The barrier is the largest rise in free energy along the path, from the separate reactants, their complex, or any intermediate that is reached before that rise's top. B3LYP-D4, with estimated thermal terms, judges which minima off the path are so reached. But where such a minimum seemed deep enough to raise the barrier, and its way in lay within about 30 kJ/mol of that top, ωB97M-V at 25 °C settles it for all methods. Every method's barrier is along the path that is lowest by ωB97M-V, which needn't be its own lowest. Rates are Eyring's, with no tunnelling or recrossing. The continuum is that of pure water at 25 °C at every temperature, which is a rough stand-in for a hot or concentrated bath, and its own entropy is counted in the energy. Bringing molecules together costs a gas's entropy here, so a barrier from the separate reactants probably grows too fast with temperature, by roughly 15 kJ/mol in 100 K, and these rates give no reliable activation energy."}, "known_errors": "These calculations missed their check against measurements, in every method. On 31 measured rates of molecules in water, ωB97M-V's barriers are 13 kJ/mol (17%) off on average, which is over a hundredfold in rate. It orders 49 of 53 clearly different pairs of molecules' rates rightly, but its differences are about as far off as the measured ones are large. Against 19 etch rates of Si, Ge and their compounds, each taken as one site's barrier, it's 27 kJ/mol (30%) off, and orders only 16 of 21 clear pairs rightly, so it doesn't predict selectivities. Its 22 activation energies are 30 kJ/mol (51%) too low on average. No molecule tested an oxidation, fluoride's attack on Si, or any bond of Si or Ge but Si–O, and nothing tested HfO₂, ZrO₂, a low-k film or any III–V compound but AlN. For metals, ωB97M-V's barriers are 15 kJ/mol (29%) too low on average for eight exchanges on dissolved Al and Ga. Against nine etch rates of metals' oxides they are 44 (54%) too low, and order only 8 of 14 clear pairs rightly. In our own tests, three new searches in place of the one, with an earlier and less thorough way of following them up, moved 102 barriers by 4 kJ/mol (6%) on average, 13 of them by over 10, and by at most 26. Converging and vibrating the structures again in a triple-zeta basis on every atom moved 21 smaller cases' barriers by 1.2 kJ/mol (1.4%) on average, and by at most 4. The forces leave out the grid's response. Adding it, on a finer grid, moved 34 structures' free energies by 0.3 kJ/mol on average (0.4% of a typical barrier), and by at most 3.", "separate_reactants": {"about": "The zero of every level is the cluster alone at 1 mol/L, and the etchant together with its waters at 1 mol/L, each in the continuum. The cluster's form has OH(Ga) and OH(Ga)(Ga) in place of the named form's O(Ga)(Ga) and OH₂(Ga), since none was found that is clearly lower by ωB97M-V. Its metal has taken up no more water there, so the other levels include any that it then binds. The etchant's waters are arranged as in a further search, for forms with fewer hydrogen bonds, whose softer vibrations lower the free energy. ", "cluster": {"centre": "Ga6", "centre's_charge": 1.1, "centre's_neighbours": [{"atoms": "Ga6–O5", "group": "OH(Ga), which leaves", "length_ang": 1.914, "bond_order": 0.47, "charge": -0.81, "hydrogen_bonds_accepted": 0}, {"atoms": "Ga6–O7", "group": "OH", "length_ang": 1.854, "bond_order": 0.61, "charge": -0.85, "hydrogen_bonds_accepted": 1, "angle_from_the_leaving_atom": 99}, {"atoms": "Ga6–Cl8", "group": "Cl", "length_ang": 2.198, "bond_order": 0.85, "charge": -0.41, "hydrogen_bonds_accepted": 0, "angle_from_the_leaving_atom": 108}, {"atoms": "Ga6–Cl9", "group": "Cl", "length_ang": 2.2, "bond_order": 0.84, "charge": -0.41, "hydrogen_bonds_accepted": 0, "angle_from_the_leaving_atom": 109}], "highest_filled_eV": -10.901, "lowest_empty_eV": 0.189}, "etchant_with_its_waters": {"molecules": "HF₂⁻ + 3 H₂O", "highest_filled_eV": -11.33, "imaginary_modes_counted_as_real_per_cm": ["52i"]}}, "mechanism": "binding first: the metal takes a new group, beside its waters or in place of one, and the bond breaks afterwards", "lowest_path_found": [{"point": "the reactants' complex", "molecules": "Ga₂H₇O₅Cl₂⁺ + 2 F⁻ + 3 H₂O", "free_energy_at_25_C_kJ_per_mol": {"ωB97M-V": 7.6, "PBE0-D3(BJ)": -4.7, "r²SCAN-D4": -14.8, "LC-ωPBE-D3(BJ)": 8.3, "ωB97M-V in C-PCM": -6.2}, "energy_without_thermal_terms_by_ωB97M-V_kJ_per_mol": -90.2, "centre": "Ga6", "centre's_charge": 1.07, "centre's_neighbours": [{"atoms": "Ga6–O5", "group": "OH(Ga), which leaves", "length_ang": 1.886, "bond_order": 0.52, "charge": -0.84, "hydrogen_bonds_accepted": 0}, {"atoms": "Ga6–O7", "group": "OH₂", "length_ang": 1.895, "bond_order": 0.52, "charge": -0.76, "hydrogen_bonds_accepted": 0, "angle_from_the_leaving_atom": 105}, {"atoms": "Ga6–Cl8", "group": "Cl", "length_ang": 2.196, "bond_order": 0.85, "charge": -0.39, "hydrogen_bonds_accepted": 0, "angle_from_the_leaving_atom": 109}, {"atoms": "Ga6–Cl9", "group": "Cl", "length_ang": 2.19, "bond_order": 0.87, "charge": -0.4, "hydrogen_bonds_accepted": 0, "angle_from_the_leaving_atom": 110}]}, {"point": "saddle 1", "what": "Between the two ends of its descents, Ga6–F10 forms.", "unstable_mode_per_cm": "121i", "that_mode_mostly_changes": ["Ga6–F10"], "free_energy_at_25_C_kJ_per_mol": {"ωB97M-V": 18.3, "PBE0-D3(BJ)": 31.4, "r²SCAN-D4": 2.4, "LC-ωPBE-D3(BJ)": 34.3, "ωB97M-V in C-PCM": -2.5}, "energy_without_thermal_terms_by_ωB97M-V_kJ_per_mol": -87.1, "centre": "Ga6", "centre's_charge": 1.05, "centre's_neighbours": [{"atoms": "Ga6–O5", "group": "OH(Ga), which leaves", "length_ang": 1.872, "bond_order": 0.53, "charge": -0.83, "hydrogen_bonds_accepted": 0}, {"atoms": "Ga6–O7", "group": "OH", "length_ang": 1.859, "bond_order": 0.62, "charge": -0.89, "hydrogen_bonds_accepted": 1, "angle_from_the_leaving_atom": 110}, {"atoms": "Ga6–Cl8", "group": "Cl", "length_ang": 2.297, "bond_order": 0.69, "charge": -0.48, "hydrogen_bonds_accepted": 1, "angle_from_the_leaving_atom": 100}, {"atoms": "Ga6–Cl9", "group": "Cl", "length_ang": 2.212, "bond_order": 0.83, "charge": -0.42, "hydrogen_bonds_accepted": 0, "angle_from_the_leaving_atom": 116}, {"atoms": "Ga6–F10", "group": "F", "length_ang": 2.528, "bond_order": 0.15, "charge": -0.69, "hydrogen_bonds_accepted": 1, "angle_from_the_leaving_atom": 80}]}, {"point": "intermediate 1", "what": "an intermediate with the bond whole, and a new group other than water on the metal", "molecules": "Ga₂H₁₁O₇Cl₂F + F⁻ + H₂O", "free_energy_at_25_C_kJ_per_mol": {"ωB97M-V": -17.1, "PBE0-D3(BJ)": 1.8, "r²SCAN-D4": -27.8, "LC-ωPBE-D3(BJ)": 4.8, "ωB97M-V in C-PCM": -46.4}, "energy_without_thermal_terms_by_ωB97M-V_kJ_per_mol": -122.9, "centre": "Ga6", "centre's_charge": 1.06, "centre's_neighbours": [{"atoms": "Ga6–O5", "group": "OH(Ga), which leaves", "length_ang": 2.022, "bond_order": 0.38, "charge": -0.82, "hydrogen_bonds_accepted": 0}, {"atoms": "Ga6–O7", "group": "OH₂", "length_ang": 2.078, "bond_order": 0.34, "charge": -0.71, "hydrogen_bonds_accepted": 0, "angle_from_the_leaving_atom": 84}, {"atoms": "Ga6–Cl8", "group": "Cl", "length_ang": 2.33, "bond_order": 0.68, "charge": -0.52, "hydrogen_bonds_accepted": 0, "angle_from_the_leaving_atom": 172}, {"atoms": "Ga6–Cl9", "group": "Cl", "length_ang": 2.361, "bond_order": 0.64, "charge": -0.54, "hydrogen_bonds_accepted": 0, "angle_from_the_leaving_atom": 87}, {"atoms": "Ga6–F10", "group": "F", "length_ang": 1.921, "bond_order": 0.43, "charge": -0.62, "hydrogen_bonds_accepted": 1, "angle_from_the_leaving_atom": 90}, {"atoms": "Ga6–O14", "group": "OH₂", "length_ang": 2.058, "bond_order": 0.36, "charge": -0.72, "hydrogen_bonds_accepted": 0, "angle_from_the_leaving_atom": 88}]}, {"point": "saddle 2", "what": "Between the two ends of its descents, Ga6–F10 forms and H15 moves from F10 to O1.", "unstable_mode_per_cm": "103i", "that_mode_mostly_changes": ["Ga6–F10", "O1–H15"], "free_energy_at_25_C_kJ_per_mol": {"ωB97M-V": 4.7, "PBE0-D3(BJ)": 6.3, "r²SCAN-D4": -8.4, "LC-ωPBE-D3(BJ)": 16.9, "ωB97M-V in C-PCM": -19.6}, "energy_without_thermal_terms_by_ωB97M-V_kJ_per_mol": -88.6, "centre": "Ga6", "centre's_charge": 1.08, "centre's_neighbours": [{"atoms": "Ga6–O5", "group": "OH(Ga), which leaves", "length_ang": 1.89, "bond_order": 0.52, "charge": -0.83, "hydrogen_bonds_accepted": 0}, {"atoms": "Ga6–Cl8", "group": "Cl", "length_ang": 2.213, "bond_order": 0.82, "charge": -0.42, "hydrogen_bonds_accepted": 0, "angle_from_the_leaving_atom": 117}, {"atoms": "Ga6–Cl9", "group": "Cl", "length_ang": 2.208, "bond_order": 0.83, "charge": -0.42, "hydrogen_bonds_accepted": 0, "angle_from_the_leaving_atom": 117}, {"atoms": "Ga6–F10", "group": "FH", "length_ang": 2.45, "bond_order": 0.16, "charge": -0.56, "hydrogen_bonds_accepted": 0, "angle_from_the_leaving_atom": 79}, {"atoms": "Ga6–F11", "group": "F", "length_ang": 1.87, "bond_order": 0.48, "charge": -0.63, "hydrogen_bonds_accepted": 1, "angle_from_the_leaving_atom": 97}], "other_changing_bonds": [{"atoms": "O1–H15", "length_ang": 1.283, "bond_order": 0.35}, {"atoms": "F10–H15", "length_ang": 1.08, "bond_order": 0.47}]}, {"point": "intermediate 2", "what": "an intermediate with the bond whole, and a new group other than water on the metal", "molecules": "Ga₂H₉O₆Cl₂F₂⁻ + 2 H₂O", "free_energy_at_25_C_kJ_per_mol": {"ωB97M-V": -26.6, "PBE0-D3(BJ)": -4.6, "r²SCAN-D4": -35.9, "LC-ωPBE-D3(BJ)": -1.6, "ωB97M-V in C-PCM": -58.8}, "energy_without_thermal_terms_by_ωB97M-V_kJ_per_mol": -130.4, "centre": "Ga6", "centre's_charge": 1.07, "centre's_neighbours": [{"atoms": "Ga6–O5", "group": "OH(Ga), which leaves", "length_ang": 2.043, "bond_order": 0.37, "charge": -0.82, "hydrogen_bonds_accepted": 0}, {"atoms": "Ga6–Cl8", "group": "Cl", "length_ang": 2.344, "bond_order": 0.66, "charge": -0.54, "hydrogen_bonds_accepted": 0, "angle_from_the_leaving_atom": 91}, {"atoms": "Ga6–Cl9", "group": "Cl", "length_ang": 2.347, "bond_order": 0.66, "charge": -0.54, "hydrogen_bonds_accepted": 0, "angle_from_the_leaving_atom": 173}, {"atoms": "Ga6–F10", "group": "F", "length_ang": 1.918, "bond_order": 0.42, "charge": -0.63, "hydrogen_bonds_accepted": 1, "angle_from_the_leaving_atom": 86}, {"atoms": "Ga6–F11", "group": "F", "length_ang": 1.927, "bond_order": 0.41, "charge": -0.63, "hydrogen_bonds_accepted": 1, "angle_from_the_leaving_atom": 86}, {"atoms": "Ga6–O14", "group": "OH₂", "length_ang": 2.144, "bond_order": 0.3, "charge": -0.71, "hydrogen_bonds_accepted": 0, "angle_from_the_leaving_atom": 87}]}, {"point": "saddle 3", "what": "Between the two ends of its descents, Ga6–O5 breaks.", "unstable_mode_per_cm": "76i", "that_mode_mostly_changes": ["O5–Ga6"], "free_energy_at_25_C_kJ_per_mol": {"ωB97M-V": 2.9, "PBE0-D3(BJ)": 23.7, "r²SCAN-D4": -8.6, "LC-ωPBE-D3(BJ)": 28.9, "ωB97M-V in C-PCM": -25.1}, "energy_without_thermal_terms_by_ωB97M-V_kJ_per_mol": -106.4, "centre": "Ga6", "centre's_charge": 1.07, "centre's_neighbours": [{"atoms": "Ga6–O5", "group": "OH(Ga), which leaves", "length_ang": 2.736, "bond_order": 0.12, "charge": -0.84, "hydrogen_bonds_accepted": 1}, {"atoms": "Ga6–Cl8", "group": "Cl", "length_ang": 2.281, "bond_order": 0.73, "charge": -0.5, "hydrogen_bonds_accepted": 0, "angle_from_the_leaving_atom": 176}, {"atoms": "Ga6–Cl9", "group": "Cl", "length_ang": 2.304, "bond_order": 0.7, "charge": -0.5, "hydrogen_bonds_accepted": 0, "angle_from_the_leaving_atom": 78}, {"atoms": "Ga6–F10", "group": "F", "length_ang": 1.911, "bond_order": 0.43, "charge": -0.62, "hydrogen_bonds_accepted": 1, "angle_from_the_leaving_atom": 82}, {"atoms": "Ga6–F11", "group": "F", "length_ang": 1.892, "bond_order": 0.46, "charge": -0.64, "hydrogen_bonds_accepted": 1, "angle_from_the_leaving_atom": 86}, {"atoms": "Ga6–O14", "group": "OH₂", "length_ang": 2.018, "bond_order": 0.39, "charge": -0.71, "hydrogen_bonds_accepted": 0, "angle_from_the_leaving_atom": 77}]}, {"point": "the products' complex", "molecules": "GaH₆O₄⁺ + GaHOCl₂F⁻ + F⁻ + 3 H₂O", "free_energy_at_25_C_kJ_per_mol": {"ωB97M-V": -4.0, "PBE0-D3(BJ)": -11.0, "r²SCAN-D4": -22.3, "LC-ωPBE-D3(BJ)": 2.2, "ωB97M-V in C-PCM": -15.1}, "energy_without_thermal_terms_by_ωB97M-V_kJ_per_mol": -99.0, "centre": "Ga6", "centre's_charge": 1.08, "centre's_neighbours": [{"atoms": "Ga6–O5", "group": "OH(Ga), which leaves", "length_ang": 3.867, "bond_order": 0, "charge": -0.94, "hydrogen_bonds_accepted": 0}, {"atoms": "Ga6–O7", "group": "OH", "length_ang": 1.837, "bond_order": 0.65, "charge": -0.87, "hydrogen_bonds_accepted": 1}, {"atoms": "Ga6–Cl8", "group": "Cl", "length_ang": 2.208, "bond_order": 0.83, "charge": -0.42, "hydrogen_bonds_accepted": 0}, {"atoms": "Ga6–Cl9", "group": "Cl", "length_ang": 2.203, "bond_order": 0.84, "charge": -0.42, "hydrogen_bonds_accepted": 0}, {"atoms": "Ga6–F10", "group": "F", "length_ang": 1.855, "bond_order": 0.48, "charge": -0.59, "hydrogen_bonds_accepted": 2}]}], "barrier": {"at_25_C_kJ_per_mol": {"ωB97M-V": 29.5, "PBE0-D3(BJ)": 36.1, "r²SCAN-D4": 27.3, "LC-ωPBE-D3(BJ)": 34.3, "ωB97M-V in C-PCM": 43.7}, "range_over_the_methods_kJ_per_mol": 16.4, "that_range_as_percent_of_ωB97M-V's_barrier": 56, "by_ωB97M-V_it_runs": "from intermediate 2 to saddle 3", "its_parts_by_ωB97M-V_kJ_per_mol": {"energy_in_a_vacuum": 4.5, "the_continuum": 19.4, "zero_point_energy": 1.4, "thermal_enthalpy": -3.7, "minus_T_times_entropy": 7.9}, "the_same_rise_by_the_structures'_B3LYP-D4_kJ_per_mol": 28.8}, "rates": [{"celsius": 25, "barrier_by_ωB97M-V_kJ_per_mol": 29.5, "log10_of_the_rate_per_second_with_1_mol_per_L_of_etchant": {"ωB97M-V": 7.6, "PBE0-D3(BJ)": 6.5, "r²SCAN-D4": 8.0, "LC-ωPBE-D3(BJ)": 6.8, "ωB97M-V in C-PCM": 5.1}}, {"celsius": 80, "barrier_by_ωB97M-V_kJ_per_mol": 33.8, "log10_of_the_rate_per_second_with_1_mol_per_L_of_etchant": {"ωB97M-V": 7.9, "PBE0-D3(BJ)": 5.9, "r²SCAN-D4": 8.6, "LC-ωPBE-D3(BJ)": 5.5, "ωB97M-V in C-PCM": 6.4}}], "another_path": {"mechanism": "binding first: the metal takes a new group, beside its waters or in place of one, and the bond breaks afterwards", "points": ["the reactants' complex", "saddle 1", "intermediate 1", {"point": "saddle 4", "what": "Between the two ends of its descents, Ga6–O5 breaks.", "unstable_mode_per_cm": "70i", "that_mode_mostly_changes": ["O5–Ga6"], "free_energy_at_25_C_kJ_per_mol": {"ωB97M-V": 13.0, "PBE0-D3(BJ)": 19.3, "r²SCAN-D4": 0.3, "LC-ωPBE-D3(BJ)": 25.9, "ωB97M-V in C-PCM": -10.1}, "energy_without_thermal_terms_by_ωB97M-V_kJ_per_mol": -83.3, "centre": "Ga6", "centre's_charge": 1.08, "centre's_neighbours": [{"atoms": "Ga6–O5", "group": "OH(Ga), which leaves", "length_ang": 2.884, "bond_order": 0.1, "charge": -0.89, "hydrogen_bonds_accepted": 0}, {"atoms": "Ga6–O7", "group": "OH", "length_ang": 1.859, "bond_order": 0.6, "charge": -0.83, "hydrogen_bonds_accepted": 2, "angle_from_the_leaving_atom": 77}, {"atoms": "Ga6–Cl8", "group": "Cl", "length_ang": 2.208, "bond_order": 0.82, "charge": -0.43, "hydrogen_bonds_accepted": 0, "angle_from_the_leaving_atom": 78}, {"atoms": "Ga6–Cl9", "group": "Cl", "length_ang": 2.249, "bond_order": 0.78, "charge": -0.46, "hydrogen_bonds_accepted": 0, "angle_from_the_leaving_atom": 173}, {"atoms": "Ga6–F10", "group": "F", "length_ang": 1.838, "bond_order": 0.52, "charge": -0.6, "hydrogen_bonds_accepted": 1, "angle_from_the_leaving_atom": 73}]}, "the products' complex"], "barrier_at_25_C_kJ_per_mol": {"ωB97M-V": 39.6, "PBE0-D3(BJ)": 36.1, "r²SCAN-D4": 36.2, "LC-ωPBE-D3(BJ)": 34.3, "ωB97M-V in C-PCM": 48.8}}, "other_minima": [{"point": "intermediate 3", "what": "an intermediate with the bond whole, and a new group other than water on the metal", "molecules": "Ga₂H₄O₄Cl₂F⁻ + HF + 4 H₂O", "free_energy_at_25_C_kJ_per_mol": {"ωB97M-V": -2.7, "PBE0-D3(BJ)": -10.3, "r²SCAN-D4": -20.3, "LC-ωPBE-D3(BJ)": 3.4, "ωB97M-V in C-PCM": -21.5}, "energy_without_thermal_terms_by_ωB97M-V_kJ_per_mol": -93.0, "centre": "Ga6", "centre's_charge": 1.08, "centre's_neighbours": [{"atoms": "Ga6–O5", "group": "O(Ga), which leaves", "length_ang": 1.812, "bond_order": 0.69, "charge": -0.98, "hydrogen_bonds_accepted": 1}, {"atoms": "Ga6–Cl8", "group": "Cl", "length_ang": 2.235, "bond_order": 0.76, "charge": -0.43, "hydrogen_bonds_accepted": 1, "angle_from_the_leaving_atom": 113}, {"atoms": "Ga6–Cl9", "group": "Cl", "length_ang": 2.215, "bond_order": 0.82, "charge": -0.43, "hydrogen_bonds_accepted": 0, "angle_from_the_leaving_atom": 111}, {"atoms": "Ga6–F10", "group": "F", "length_ang": 1.845, "bond_order": 0.51, "charge": -0.61, "hydrogen_bonds_accepted": 1, "angle_from_the_leaving_atom": 112}]}], "ways_into_side_wells": [{"from": "intermediate 1", "to": "intermediate 3", "point": "saddle 5", "what": "Between the two ends of its descents, H25 moves from O5 to O13.", "unstable_mode_per_cm": "342i", "that_mode_mostly_changes": ["O5–H25", "O13–H25"], "free_energy_at_25_C_kJ_per_mol": {"ωB97M-V": 0.3, "PBE0-D3(BJ)": -10.6, "r²SCAN-D4": -25.4, "LC-ωPBE-D3(BJ)": 4.3, "ωB97M-V in C-PCM": -10.5}, "energy_without_thermal_terms_by_ωB97M-V_kJ_per_mol": -91.2, "centre": "Ga6", "centre's_charge": 1.08, "centre's_neighbours": [{"atoms": "Ga6–O5", "group": "O(Ga), which leaves", "length_ang": 1.835, "bond_order": 0.63, "charge": -0.93, "hydrogen_bonds_accepted": 1}, {"atoms": "Ga6–Cl8", "group": "Cl", "length_ang": 2.2, "bond_order": 0.85, "charge": -0.41, "hydrogen_bonds_accepted": 0, "angle_from_the_leaving_atom": 112}, {"atoms": "Ga6–Cl9", "group": "Cl", "length_ang": 2.212, "bond_order": 0.82, "charge": -0.41, "hydrogen_bonds_accepted": 0, "angle_from_the_leaving_atom": 113}, {"atoms": "Ga6–F10", "group": "F", "length_ang": 1.857, "bond_order": 0.49, "charge": -0.59, "hydrogen_bonds_accepted": 2, "angle_from_the_leaving_atom": 107}], "other_changing_bonds": [{"atoms": "O5–H25", "length_ang": 1.294, "bond_order": 0.33}, {"atoms": "O13–H25", "length_ang": 1.14, "bond_order": 0.49}]}], "net_reaction": {"about": "That bond's reaction with the neutral reagent, between separate molecules in the continuum with no explicit water, each at 1 mol/L but for water, which is pure. The form of [OH][Ga]([OH])(<-[OH2])[O][Ga](<-[OH2])([Cl])[Cl] that is used has OH(Ga) and OH(Ga)(Ga) in place of the named form's O(Ga)(Ga) and OH₂(Ga), since none was found that is clearly lower by ωB97M-V. Against eight measured equilibria, ωB97M-V's net reactions are 28 kJ/mol (109%) too favourable for the four in which HF replaces a borate's OH, and 6 (47%) off on average for the rest. Against the NBS tables (Wagman et al., J. Phys. Chem. Ref. Data 11, Suppl. 2, 1982), ωB97M-V in SMD hydrates a lone HF 14 kJ/mol (43%) too weakly, and a water 4 kJ/mol (16%) too strongly, which by itself makes the side with HF too high.", "smiles": "F + [OH][Ga]([OH])(<-[OH2])[O][Ga](<-[OH2])([Cl])[Cl] >> [OH2]->[Ga]([F])([Cl])[Cl] + [OH][Ga]([OH])([OH])<-[OH2]", "free_energy_at_25_C_kJ_per_mol": {"ωB97M-V": 4.3, "PBE0-D3(BJ)": 11.5, "r²SCAN-D4": 7.7, "LC-ωPBE-D3(BJ)": 8.0, "CCSD(T)": 5.3, "ωB97M-V in C-PCM": 15.6}, "energy_without_thermal_terms_by_ωB97M-V_kJ_per_mol": 20.6}, "other_saddles_or_held_points": {"about": "These are the structures' own B3LYP-D4 energies, with no thermal terms, above the reactants' complex. None is on the paths above.", "list": [{"between": ["the reactants' complex", "intermediate 3"], "is_a_saddle": true, "energy_kJ_per_mol": 58.5, "changing_bonds_ang": ["Ga–F 2.41", "F–H 1.10", "O–H 1.25"]}]}, "starts_in_the_search": 10780, "doubts": ["Some of these results are doubtful; see the notes after them."], "series": ["MCl₂(H₂O)–OM(OH)₂(H₂O), in which what changes is the element M", "GaCl₂(H₂O)–OGa(OH)₂(H₂O) with each etchant"], "structures_ang": {"the separate cluster": ["O 1.676 0.951 2.424", "Ga 1.214 0.053 0.914", "O 1.095 1.254 -0.623", "O 2.348 -1.328 0.574", "O -0.640 -0.435 0.905", "Ga -1.889 -0.538 -0.542", "O -1.164 0.769 -1.640", "Cl -3.871 -0.011 0.248", "Cl -1.831 -2.561 -1.403", "H 1.085 1.699 2.597", "H 0.214 1.114 -1.157", "H -0.931 -0.863 1.729", "H 2.061 -1.847 -0.192", "H 1.839 1.193 -1.247", "H -1.203 0.550 -2.585"], "the reactants' complex": ["O -1.367 -1.378 0.218", "Ga -1.479 0.346 1.038", "O -2.118 0.192 2.741", "O -2.487 1.315 -0.151", "O 0.310 1.015 1.102", "Ga 1.759 0.175 1.969", "O 2.056 -1.417 0.984", "Cl 1.168 -0.320 4.025", "Cl 3.546 1.434 1.844", "F 2.117 -0.893 -1.406", "F 0.177 -2.952 1.292", "O -1.205 1.358 -2.509", "O 1.238 1.601 -1.238", "O -0.380 -1.271 -2.175", "H -1.019 -1.348 -0.742", "H -1.411 -0.002 3.376", "H -2.716 2.193 0.188", "H -0.756 -2.064 0.707", "H 1.286 -2.111 1.124", "H 2.105 -1.219 -0.045", "H 0.629 1.320 0.176", "H -1.676 1.827 -3.213", "H -1.768 1.417 -1.690", "H 1.639 0.706 -1.386", "H 0.442 1.620 -1.816", "H -0.670 -0.376 -2.464", "H 0.582 -1.166 -1.951"], "saddle 1": ["O -0.568 -1.551 -1.848", "Ga -1.087 -0.546 -0.104", "O -0.619 -2.099 1.090", "O -2.902 -0.996 -0.251", "O 0.824 -0.073 0.033", "Ga 1.806 0.710 1.421", "O 0.697 1.026 2.879", "Cl 2.019 2.851 0.617", "Cl 3.915 0.062 1.593", "F 1.259 -1.518 2.482", "F 1.638 -0.500 -2.391", "O 0.882 1.998 -2.404", "O -1.335 1.164 -1.245", "O -1.523 0.603 1.553", "H 0.335 -1.211 -2.182", "H 0.203 -1.874 1.734", "H -3.076 -1.438 -1.093", "H -0.469 -2.507 -1.709", "H 0.699 0.165 3.337", "H -1.362 -2.393 1.638", "H 1.297 -0.194 -0.834", "H 1.333 2.365 -1.621", "H 1.260 1.081 -2.500", "H -0.518 1.514 -1.721", "H -2.036 1.076 -1.910", "H -1.946 1.442 1.308", "H -0.724 0.843 2.127"], "intermediate 1": ["O -0.235 -2.824 1.280", "Ga -1.388 -1.324 0.273", "O -2.903 -2.099 0.969", "O -0.502 -1.779 -1.305", "O -0.388 -0.014 1.223", "Ga 1.595 0.367 1.112", "O 0.964 2.278 0.594", "Cl 3.801 1.060 0.825", "Cl 1.485 0.869 3.416", "F 1.980 -1.490 1.416", "F -1.017 2.293 -0.980", "O 0.872 1.752 -2.700", "O -2.380 0.221 -0.669", "O 1.514 -0.136 -0.883", "H 0.665 -2.407 1.408", "H -3.691 -1.593 0.722", "H 0.153 2.293 -0.017", "H -0.162 -2.685 -1.264", "H 1.662 2.774 0.139", "H -0.626 0.035 2.162", "H -1.820 1.067 -0.811", "H 0.106 2.049 -2.141", "H 1.454 2.524 -2.767", "H -2.752 -0.017 -1.533", "H -0.570 -3.023 2.169", "H 0.797 -0.803 -1.113", "H 1.386 0.611 -1.527"], "saddle 2": ["O 2.186 1.976 1.352", "Ga 0.547 1.071 1.123", "O -0.012 0.186 2.634", "O -0.847 2.110 0.524", "O 1.111 -0.157 -0.224", "Ga 1.932 0.224 -1.883", "O -1.921 -1.525 1.877", "Cl 1.878 2.334 -2.550", "Cl 3.591 -1.089 -2.514", "F 3.601 1.086 -0.311", "F 0.574 -0.454 -2.977", "O -1.875 -1.285 -2.217", "O -2.812 0.272 -0.120", "O -0.306 -2.362 -0.197", "H 3.005 1.546 0.463", "H -0.883 -2.232 0.590", "H -1.241 -0.922 2.285", "H -2.152 0.984 0.064", "H -0.601 2.621 -0.262", "H 0.579 -1.021 -0.227", "H -2.649 -0.381 0.593", "H -0.905 -2.163 -0.957", "H -2.223 -0.657 -1.539", "H -1.039 -0.885 -2.541", "H 2.114 2.943 1.312", "H -2.373 -1.972 2.609", "H 0.722 -0.249 3.093"], "intermediate 2": ["O 1.920 -1.235 -0.565", "Ga 0.793 0.409 -1.158", "O 1.987 0.933 -2.459", "O -0.691 -0.722 -1.411", "O 0.879 0.973 0.655", "Ga 0.185 0.100 2.367", "O 0.442 -3.115 -1.913", "Cl 1.817 1.213 3.628", "Cl -0.807 -1.049 4.158", "F -1.053 1.564 2.437", "F 1.321 -1.389 1.918", "O -2.190 2.391 0.228", "O -0.384 2.062 -1.651", "O -1.299 -0.864 1.155", "H 1.578 -2.049 -1.010", "H 2.759 0.349 -2.465", "H 0.070 -3.805 -1.343", "H -1.397 -0.305 -1.927", "H -0.163 -2.337 -1.813", "H 0.717 1.924 0.738", "H 0.112 2.889 -1.752", "H -1.091 2.230 -0.949", "H -1.782 2.056 1.071", "H -2.945 1.807 0.062", "H 1.755 -1.370 0.415", "H -1.394 -1.792 1.420", "H -1.139 -0.868 0.163"], "saddle 3": ["O -0.222 -2.187 1.950", "Ga -1.114 -1.336 0.214", "O -2.738 -2.163 0.505", "O 0.283 -2.068 -0.808", "O -0.650 0.346 0.889", "Ga 2.042 0.801 1.062", "O -0.922 2.762 -0.246", "Cl 4.311 1.035 1.119", "Cl 1.306 1.490 3.134", "F 2.034 -1.028 1.619", "F 1.672 2.481 0.276", "O -0.100 1.292 -2.340", "O -1.911 -0.509 -1.549", "O 1.813 0.048 -0.795", "H -0.124 -3.151 1.900", "H -2.745 -2.625 1.356", "H 0.019 2.947 -0.029", "H 0.019 -2.186 -1.732", "H -1.022 1.876 0.192", "H -0.734 0.393 1.853", "H -2.744 -0.029 -1.414", "H -0.437 1.994 -1.719", "H -0.047 1.694 -3.220", "H -1.278 0.145 -1.958", "H 0.705 -1.809 1.932", "H 1.317 -0.838 -0.805", "H 1.267 0.625 -1.385"], "the products' complex": ["O -0.448 1.457 0.994", "Ga 0.613 0.178 1.969", "O 1.732 1.077 3.097", "O 1.792 -0.568 0.645", "O -0.459 -1.120 2.663", "Ga -2.850 -1.065 -0.375", "O -1.777 0.344 -0.863", "Cl -3.751 -2.116 -2.095", "Cl -4.334 -0.375 1.098", "F -1.820 -2.336 0.500", "F 2.295 0.930 -1.252", "O 1.129 3.048 -0.345", "O 0.356 -0.332 -2.470", "O 0.634 -2.472 -0.739", "H 0.130 2.146 0.527", "H 1.245 1.577 3.769", "H 1.384 -1.368 0.178", "H 2.049 0.081 -0.121", "H -1.021 1.015 0.253", "H -0.961 -1.576 1.962", "H -1.079 0.090 -1.513", "H 1.659 2.295 -0.735", "H 1.748 3.539 0.216", "H 1.119 0.200 -2.113", "H 0.375 -0.234 -3.433", "H 0.488 -1.866 -1.501", "H -0.246 -2.545 -0.316"], "saddle 4": ["O 0.024 2.140 -0.444", "Ga 0.796 0.718 0.834", "O 2.283 1.721 1.258", "O 1.054 -0.604 -0.558", "O -0.918 0.598 1.515", "Ga -2.732 -0.624 -0.365", "O -1.289 -1.796 -0.351", "Cl -3.959 -0.581 1.470", "Cl -4.067 -1.398 -2.001", "F -2.327 1.047 -1.015", "F 1.831 0.016 -2.758", "O -0.259 -2.698 1.994", "O 1.442 2.529 -2.645", "O 1.466 -0.706 2.249", "H -0.864 1.823 -0.736", "H 2.289 2.554 0.766", "H 0.199 -1.119 -0.626", "H 1.374 -0.318 -1.527", "H 0.559 2.336 -1.271", "H -0.993 -0.028 2.248", "H -1.450 -2.538 -0.955", "H -0.713 -2.397 1.164", "H -0.940 -2.665 2.683", "H 1.667 1.554 -2.754", "H 2.285 2.975 -2.471", "H 2.370 -1.019 2.085", "H 0.873 -1.517 2.212"], "intermediate 3": ["O 0.546 -1.516 -0.430", "Ga 0.499 0.315 -1.073", "O 2.295 0.640 -1.515", "O -0.630 0.344 -2.527", "O -0.122 1.410 0.237", "Ga 0.199 1.333 2.019", "O -3.026 -0.351 -1.365", "Cl -1.181 -0.056 3.097", "Cl 0.082 3.342 2.944", "F 1.890 0.698 2.394", "F 4.071 -0.717 -0.711", "O -2.729 2.070 -0.026", "O -1.856 -1.986 0.465", "O 2.488 -1.693 1.296", "H -0.356 -1.779 -0.045", "H 2.423 0.846 -2.454", "H -2.217 -0.187 -1.910", "H -0.293 -0.189 -3.264", "H -3.105 0.491 -0.858", "H -1.760 1.856 0.069", "H -2.356 -1.412 -0.178", "H -1.856 -1.482 1.298", "H -3.062 2.111 0.882", "H 3.281 -0.118 -1.084", "H 1.258 -1.660 0.279", "H 2.318 -0.861 1.793", "H 3.199 -1.449 0.666"], "saddle 5": ["O -2.320 -0.789 1.707", "Ga -0.917 -1.394 0.674", "O -0.697 -3.217 0.658", "O 0.587 -0.641 1.622", "O -0.928 -0.656 -1.039", "Ga 0.306 -0.994 -2.354", "O 1.070 2.338 -0.662", "Cl -0.315 -0.167 -4.295", "Cl 0.851 -3.135 -2.476", "F 1.864 -0.098 -1.886", "F 0.616 1.798 1.871", "O 2.856 -1.217 0.391", "O -1.463 1.716 -0.973", "O -2.014 1.925 1.569", "H -3.176 -1.108 1.385", "H -0.259 -3.509 -0.157", "H 1.471 -0.880 1.211", "H 0.591 0.395 1.743", "H -0.520 2.081 -0.960", "H 1.467 1.534 -1.051", "H -1.047 1.964 1.786", "H 3.617 -0.727 0.739", "H 2.651 -0.799 -0.473", "H 0.998 2.151 0.312", "H -1.263 0.594 -1.024", "H -2.238 0.969 1.703", "H -1.788 1.867 -0.021"]}, "notes_on_the_results": {"doubts": ["Another path's highest level is nearly as low, and its barrier differs by over 10 kJ/mol. Which of the two is taken is uncertain."]}, "run_times": ["search by a learned potential (OrbMol-v2) plus a model of solvation (27 atoms): 694 s on 32 vCPUs (AMD EPYC).", "convergence of saddles, with the descents to their ends, by B3LYP-D4 in C-PCM water, in PySCF, 9 runs (27 atoms): 519 to 1,187 s each on 16 vCPUs (AMD EPYC).", "relaxation of the lowest candidates by B3LYP-D4 in C-PCM water, in PySCF, 9 runs (27 atoms): 143 to 650 s each on 16 vCPUs (AMD EPYC).", "search by a learned potential (OrbMol-v2) plus a model of solvation, 7 runs (12 to 27 atoms): 64 to 1,957 s each on 16 vCPUs (AMD EPYC, Intel Xeon).", "vibrations by B3LYP-D4 in C-PCM water, in PySCF, 16 runs (27 atoms): 863 to 2,014 s each on 32 vCPUs (AMD EPYC, Intel Xeon).", "def2-TZVPD single points in PySCF, in four functionals in SMD water, and in ωB97M-V also in C-PCM and a vacuum, 18 runs (27 atoms): 830 to 1,382 s each on 8 vCPUs (AMD EPYC, Intel Xeon).", "relaxation of the lowest candidates by B3LYP-D4 in C-PCM water, in PySCF (15 atoms): 342 s on 8 vCPUs (AMD EPYC).", "vibrations by B3LYP-D4 in C-PCM water, in PySCF (15 atoms): 307 s on 16 vCPUs (Intel Xeon).", "relaxation of the lowest candidates by B3LYP-D4 in C-PCM water, in PySCF, 7 runs (2 to 12 atoms): 12 to 134 s each on 4 vCPUs (AMD EPYC, Intel Xeon).", "vibrations by B3LYP-D4 in C-PCM water, in PySCF, 6 runs (2 to 12 atoms): 7 to 189 s each on 4 vCPUs (AMD EPYC, Intel Xeon).", "def2-TZVPD single points in PySCF, in four functionals in SMD water, and in ωB97M-V also in C-PCM and a vacuum, 6 runs (2 to 15 atoms): 11 to 477 s each on 4 vCPUs (AMD EPYC, Intel Xeon).", "search by a learned potential (OrbMol-v2) plus a model of solvation, 3 runs (2 to 10 atoms): 11 to 220 s each on 4 vCPUs (AMD EPYC)."]}